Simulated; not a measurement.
{"material": "amorphous Sn₆₀Ga₃₁W₉ oxide", "nominal_atomic_percent": {"Ga": 10.56, "O": 65.93, "Sn": 20.44, "W": 3.07}, "how_its_cells_were_made": "The learned potential PET-MAD-S 1.6 cooled 6 melts of about 98 atoms (starting temperature 3200 to 4000 K) at 71 to 88 K/ps, with its pressure corrected to DFT's, to 45% of their starting temperature, and then to 300 K in a few ps. VASP, in r²SCAN+rVV10 without spin, then relaxed each glass's atoms and volume at 0 K. Springs kept the hot anions from pairing. So fast a quench leaves more disorder than a real glass has, and the composition may really crystallise or unmix.", "cell": "Number 2 of 6. One cell's values scatter about the glass's.", "atoms_in_the_cell": {"Ga": 10, "O": 64, "Sn": 20, "W": 3}, "structure": {"method": "A learned potential's quench, last relaxed in r²SCAN+rVV10 by our DFT code.", "cubic_cell_side_angstrom": 10.731, "positions_angstrom": {"Ga": [[6.86, 5.42, 5.68], [2.37, 4.9, 0.71], [8.32, 4.92, 2.05], [2.99, 8.09, 7.55], [0.78, 7.16, 9.83], [9.43, 1.42, 8.83], [1.99, 8.25, 1.47], [1.48, 7.96, 4.8], [2.51, 2.83, 9.27], [9.92, 5.21, 5.07]], "O": [[9.04, 5.89, 3.44], [3.45, 3.54, 4.96], [6.04, 1.97, 5.81], [9.58, 5.14, 0.77], [6.48, 5.3, 1.76], [1.58, 6.58, 0.65], [3.68, 0.97, 4.15], [3.06, 4.18, 7.93], [4.58, 5.83, 3.89], [8.36, 4.94, 8.93], [0.16, 9.56, 4.57], [1.21, 1.23, 5.14], [9.45, 3.42, 4.91], [0.75, 4.35, 5.95], [3.02, 1.83, 7.15], [0.98, 7.71, 2.96], [1.26, 4.12, 10.11], [5.69, 5.22, 9.69], [2.44, 4.38, 2.54], [7.49, 10.63, 0.65], [7.84, 1.98, 8.07], [1.59, 1.33, 9.65], [5.63, 9.58, 4.39], [4.28, 0.57, 10.49], [4.72, 2.87, 2.35], [5.41, 10.09, 1.85], [8.39, 8.9, 4.49], [6.79, 4.18, 4.38], [9.73, 10.45, 9.72], [2.88, 9.24, 4.92], [6.44, 7.74, 2.67], [4.74, 7.7, 7.61], [8.62, 5.64, 6.33], [6.85, 8.21, 10.67], [2.17, 10.03, 2.25], [8.32, 3.14, 2.52], [4.76, 10.28, 6.83], [0.03, 5.81, 8.47], [7.43, 10.05, 6.68], [9.95, 8.48, 7.29], [10.65, 6.95, 5.13], [2.28, 6.88, 8.72], [7.19, 7.55, 7.99], [2.13, 9.71, 7.53], [7.35, 0.91, 3.1], [1.29, 8.92, 10.42], [10.49, 0.47, 7.43], [5.93, 4.57, 7.07], [6.36, 7.07, 5.27], [2.38, 6.97, 6.13], [9.63, 7.54, 9.84], [10.38, 2.95, 8.12], [8.86, 8.73, 1.94], [4.45, 8.6, 10.17], [1.8, 1.95, 2.59], [3.73, 7.98, 2.33], [6.81, 2.92, 10.73], [6.42, 10.39, 9.11], [5.26, 2.38, 8.39], [9.07, 1.09, 5.38], [9.96, 0.56, 2.09], [3.52, 3.48, 10.7], [4.15, 5.75, 1.04], [9.41, 2.33, 10.47]], "Sn": [[1.69, 5.46, 7.3], [5.75, 7.17, 9.32], [6.82, 3.69, 8.77], [2.96, 0.26, 6.02], [9.02, 6.81, 7.92], [0.95, 10.36, 9.05], [10.02, 4.2, 9.85], [10.61, 2.37, 6.19], [0.74, 0.38, 3.27], [8.41, 1.59, 1.33], [7.67, 2.42, 4.46], [8.66, 9.04, 10.69], [6.02, 8.65, 6.26], [9.39, 9.93, 6.05], [4.46, 3.21, 6.67], [6.27, 0.81, 7.46], [7.16, 9.64, 3.02], [5.3, 4.0, 0.67], [3.96, 9.88, 3.27], [9.74, 7.77, 3.47]], "W": [[5.09, 6.59, 2.46], [3.19, 2.92, 3.28], [5.46, 10.08, 10.64]]}}, "density": {"method": "The volume that VASP's r²SCAN+rVV10 gave after the learned potential's quench.", "known_error": "It was 4% from the measured density (root mean square) in 45 oxide glasses and dense films.", "g_per_cm3": 6.24}, "thermal_conductivity": {"method": "Calculated by the harmonic theory of Allen and Feldman, in r²SCAN+rVV10 without spin, by our plane-wave PAW DFT code. That relaxed the cell's atoms again at its volume, to 0.003 eV/Å, and found its force constants by perturbation theory, at 500 eV and Γ. They were interpolated to 4×4×4 wavevectors, with the long-ranged forces of the Born charges. A mode's diffusivity sums its couplings to the others by the heat flux, and we gave that sum's delta function a Gaussian's standard deviation of 1.1 meV, which is four spacings of the lower half of the modes. The modes have Bose–Einstein statistics, and the structure is frozen at every temperature. Anharmonicity, the long free paths of sound waves, any electrons' heat and a film's interfaces are left out.", "known_error": "It usually reads low, and it failed its check on films. For about 55 bulk oxide glasses at room temperature, it gave a median 0.8 of the measured value, and 0.65 to 1.1 for eight in ten. About a quarter of those were measured as diffusivities, which we multiplied by our own heat capacities. For 19 oxide and nitride films the median was 0.8 too, but that range was 0.5 to 1.6, and it predicted the changes between one laboratory's films no better than assuming none. In–Zn and In–Ga–Zn oxides read 0.45 to 0.75, and no oxide of Hf or Zr could be checked. Other temperatures are nearly unchecked, and the cold values can be much lower still, as Si₃N₄'s was at 100 K.", "at_300_k_w_per_m_k": 0.781, "along_x_y_and_z_at_300_k_w_per_m_k": [0.737, 0.827, 0.779], "by_temperature_w_per_m_k": {"100 K": 0.421, "150 K": 0.564, "200 K": 0.663, "250 K": 0.732, "300 K": 0.781, "400 K": 0.842, "500 K": 0.875, "600 K": 0.896}}, "dielectric_response": {"method": "Perturbation theory in r²SCAN+rVV10 by our DFT code, on a shifted 2×2×2 mesh, with the ions' part from the harmonic modes at Γ. One soft mode can dominate that part in a cell.", "known_error": "These weren't themselves checked against measurements. In 356 oxide cells both constants were a median 2% above those of a method in VASP, whose static constant erred by about 25% against measured oxides. That one was 1.6 to 1.8 times too high for five of nine films with much La or Zr, and only 0.4 to 0.6 of the four highest measured constants, those of Nb₂O₅, SrTa₂O₆, LaLuO₃ and a bismuth borate.", "electronic_dielectric_constant": 4.04, "static_dielectric_constant": 12.6, "mean_born_charges_e": {"Ga": 3.15, "O": -2.02, "Sn": 4.13, "W": 5.08}}, "run_times": ["r²SCAN+rVV10 relaxation, perturbation theory with a field and Allen–Feldman sums in our DFT code (97 atoms): 619 s on 16 vCPUs (AMD EPYC)."]}